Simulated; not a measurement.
{"film": "amorphous In–Ga–Zn oxide (In:Ga:Zn = 3:1:2)", "defect": "one H in an oxygen vacancy", "method": "Plane-wave PAW DFT in VASP 6.6.1, with the potentials In_d, Ga_d_GW, Zn, O and H, at 450 eV, in a periodic amorphous cell of about 72 metal atoms, made self-consistent at the one k-point (¼, ¼, ¼). Each run begins with a rough one in PBEsol, which in a charged cell gives a BRMIX warning, as it starts from neutral atoms. Every run is a single point at a structure that r²SCAN relaxed in our DFT code, in a cell that a learned potential had quenched. A defect's structure is a minimum from a search about one site. It needn't be the lowest there, nor its charge the stable one. The cell has one defect for about 100 O, and a uniform background cancels any charge. Its O are matched to the perfect film's by the least movement, which also names any vacant site, and a distance from the defect is from the nearest of that site and its H. r²SCAN and LAK are meta-GGAs, and HSE06 is a screened hybrid. A shift is a core electron's binding energy, as XPS sees it, less its element's mean in the perfect cell. An initial-state shift has no hole, and is that of the depth of r²SCAN's 1s level, for the metals too. A shift with the hole comes from the cost in total energy of taking an electron from one atom's O 1s, In 3d, Ga 2p or Zn 2p shell and out of the cell, while the valence electrons relax, without spin, and the atoms and the other core electrons are held. That cost less the 1s level's depth is set against its mean over eight O, or two atoms of that metal, drawn at random from the perfect cell, and the difference is added to the initial-state shift. A defect's cell is aligned with the perfect one on the levels of the half of the atoms that lie furthest from the defect. The atoms described are any hydroxyl's O, the nearest metal to any H on metal and, where electrons are trapped, the nearby metal or pair of metals whose spheres gain most s electrons in r²SCAN. Beside an H, those must also match the metals that hold the electrons in our DFT code. If that leaves no O or no metal, the most changed one is added, which is that within 4 Å whose 1s level the defect moves most, up or down. In, Ga and Zn count as bonded to O within 2.65, 2.35 and 2.5 Å, and to H within 2.45, 2.2 and 2.25, and H to O within 1.3.", "film's_making": "The film is modelled by 7 cubic, periodic and stoichiometric cells of 168 atoms, with no surface and no hydrogen of their own. A learned potential cooled each from a melt, at 10 K/ps from 1,900 to 700 K, at no pressure. 1 more of this film's cells was dropped for beginning to crystallise. r²SCAN relaxed the cells to zero pressure, though a cube keeps a shear stress of about 1 GPa, and aged them: it put a vacancy (neutral, and +2) or a proton at each O, or a hydride beside each metal atom, relaxed, undid that and relaxed again, and kept any form that was over 0.04 eV lower with no O–O or metal–metal bond. A wider search can still find lower ones. A sputtered or ALD film isn't made so, and its structure may differ.", "known_errors": "An initial-state shift can have the wrong sign beside a defect: in our first 450 or so defects, r²SCAN's hole added 0.4 to 1.0 eV at a hydroxyl, and took 0.3 to 1.0 eV from a metal with trapped electrons, 0.2 ± 0.1 from a hydride's metal and 0.1 ± 0.2 from an O beside a vacancy. Beside a charged defect that was alone, with no free carriers, the shifts would be roughly 0.2 eV higher for each positive charge and lower for each negative one, which can be 100% of them, and that isn't added. The few drawn atoms leave the zero of the shifts with a hole unsure by about 0.04 eV, or 8% of a shift of 0.5 eV. In five defects' cells, a cutoff of 600 eV or four k-points moved r²SCAN's shifts by at most 0.01 eV, or 2% of their mean size. Between gases, such shifts were within about 5% of those of PySCF with all electrons, though each metal had only two or three gases. No larger cell was tried, and no second code has repeated a film.", "lab_check": "Against hydroxyls' measured O 1s shifts in eight crystalline hydroxides and oxyhydroxides, r²SCAN's were 14% (0.16 eV) off on average, mostly too small, which passes our bar of 25%. LAK's and HSE06's were 12% off. In amorphous InGaZnO₄, ZnGa₂O₄ and ZnAl₂O₄, seven separations of O 1s from a metal's line, less the same in that metal's own oxide, were 92% (0.23 eV) off in r²SCAN, which misses that bar, though the sources themselves scatter by 0.1 to 0.3 eV. The shifts of metal–metal bonds in GaSe and InSe had the right sign and were 33% too small, but are too few for a test. No shift at a vacancy or a hydride was checked.", "series": "XPS shifts: single H atoms in oxygen vacancies in amorphous In–Ga–Zn oxide (In:Ga:Zn = 3:1:2)", "cell": {"name": "cell 4, site 103", "atoms_with_no_defect": "In36 Ga12 Zn24 O96", "side_Å": 12.93, "film's_density_g/cm³": 6.19}, "charge": "−1", "hydrogen_is": "H on metal", "metals_about_the_vacant_site_in_the_perfect_film": "In3Zn", "atoms_within_4_Å_of_the_defect_or_described_below,_by_their_numbers_in_this_cell,_xyz_in_Å": "the vacant site: 2.53 1.08 -1.75; H 167: 0.00 0.00 0.00; In 5: 2.18 2.54 -1.06; In 30: 1.89 -0.35 0.48; In 9: -1.88 0.03 0.89; In 27: 4.46 0.51 -2.35; Zn 70: -0.15 -1.88 -1.30; In 19: 1.35 0.60 -3.86; O 125: -0.04 -0.30 -2.51; O 162: -1.83 -1.82 -0.10; O 85: -0.73 1.01 2.29; O 128: 3.35 0.28 -4.17; O 146: 1.73 -1.87 -0.94; O 119: 1.87 1.72 1.06; In 23: -1.18 1.49 -2.05; O 107: 1.33 -1.30 2.24; O 129: -0.03 2.85 -0.80; O 145: -2.74 1.34 -0.56; O 113: 3.97 3.14 0.21; O 148: 5.24 2.63 -2.43; In 20: 0.16 2.81 1.57; O 89: 0.08 2.16 -3.62; Ga 44: 0.08 -0.40 3.26; O 72: 4.40 -1.65 -1.70; O 108: 3.91 -0.07 1.12; O 158: -1.43 -1.62 2.68; O 120: 2.73 4.54 -1.87; O 90: 3.01 3.32 -4.52; O 160: 6.06 0.52 -0.89; Zn 57: 4.13 4.07 -3.21; Ga 43: 2.91 -2.80 -2.00; Zn 63: 5.17 -1.18 0.04; In 31: 5.90 2.56 -0.27", "about_this_form": ["A wider search in r²SCAN has since found a lower form at this site and charge.", "In r²SCAN this form's highest filled level lies over the conduction edge or within 0.3 eV of it, so in a larger cell the band may take its electrons.", "Its H is bonded as at charge +1, and metals nearby trap the two further electrons. Except in Ga-rich films with no In, such forms nearly always lie over their site's form at +1 in HSE06, even with the Fermi level at the conduction edge."], "atoms": [{"line": "O 1s of atom 90", "is": "the most changed O within 4 Å", "neighbours_(and_how_many_O_each_metal_has)": "Zn at 1.89 Å (4 O), Zn at 1.91 Å (5 O), In at 2.10 Å (6 O)", "from_the_defect_Å": 3.59, "in_the_perfect_film": "Zn at 2.00 Å (5 O), Zn at 2.02 Å (5 O), In at 2.13 Å (6 O), In at 2.26 Å (5 O)", "moved_from_there_Å": 0.47, "initial-state_shift_in_r²SCAN_eV": -0.74, "of_which_the_change_from_the_perfect_film_eV": -0.3, "shift_with_the_hole_eV": {"r²SCAN": -0.81, "LAK": -0.84, "HSE06": -0.89}}, {"line": "In 3d of atom 30", "is": "the nearest metal to an H on metal", "neighbours": "O at 2.08, 2.09, 2.14 and 2.14 Å; H at 1.98 Å; nearest metal Zn at 3.11 Å", "from_the_defect_Å": 1.98, "in_the_perfect_film": "O at 2.12, 2.14, 2.17, 2.20, 2.26 and 2.34 Å; nearest metal Zn at 2.98 Å", "moved_from_there_Å": 0.4, "s_electrons_gained_in_r²SCAN": 0.06, "initial-state_shift_in_r²SCAN_eV": -0.17, "of_which_the_change_from_the_perfect_film_eV": 0.31, "shift_with_the_hole_eV": {"r²SCAN": -0.42, "LAK": -0.46, "HSE06": -0.46}}, {"line": "In 3d of atom 5", "is": "a metal with a share of the trapped electrons", "neighbours": "O at 2.23, 2.25, 2.28 and 2.30 Å; nearest metal Zn at 3.10 Å", "from_the_defect_Å": 1.66, "in_the_perfect_film": "O at 2.14, 2.15, 2.17, 2.19, 2.19 and 2.42 Å; nearest metal Zn at 2.96 Å", "moved_from_there_Å": 0.51, "s_electrons_gained_in_r²SCAN": 0.15, "initial-state_shift_in_r²SCAN_eV": 0.28, "of_which_the_change_from_the_perfect_film_eV": 0.38, "shift_with_the_hole_eV": {"r²SCAN": -0.45, "LAK": -0.42, "HSE06": -0.53}}], "other_atoms_within_4_Å": {"columns": "the atom (and its neighbours), its distance from the defect in Å, its initial-state shift in r²SCAN, and the change in that from the perfect film, in eV", "rows": ["In 9 (5 O and 1 H, was 6 O) 2.08 -0.13 0.25", "In 27 (5 O, was 6 O) 2.10 0.31 0.42", "Zn 70 (4 O) 2.29 -0.22 -0.25", "In 19 (4 O, was 5 O) 2.46 -0.05 0.05", "O 125 (In2Zn2, was In3Zn) 2.53 -0.55 -0.01", "O 162 (In2Zn2) 2.58 0.07 0.04", "O 85 (In2Ga) 2.60 -0.49 0.11", "O 128 (In2Zn2) 2.68 0.26 0.20", "O 146 (InGaZn) 2.72 -0.31 0.09", "O 119 (In4) 2.75 -0.26 -0.01", "In 23 (6 O) 2.79 -0.12 0.43", "O 107 (In2Ga) 2.92 -0.46 0.10", "O 129 (In4) 2.96 -0.14 0.10", "O 145 (In4) 3.10 0.28 0.16", "O 113 (In3Zn) 3.19 -0.21 -0.07", "O 148 (In2Zn2) 3.19 -0.06 0.12", "In 20 (6 O) 3.22 -0.53 -0.17", "O 89 (In3) 3.27 -0.76 -0.10", "Ga 44 (5 O) 3.29 -0.31 0.02", "O 72 (In2GaZn) 3.30 -0.22 0.01", "O 108 (In3Zn) 3.39 -0.49 0.15", "O 158 (InGa2Zn2, was InGa2Zn) 3.44 -0.17 0.00", "O 120 (InZn3) 3.48 0.04 -0.21", "O 160 (In3Zn) 3.67 -0.41 0.05", "Zn 57 (4 O, was 5 O) 3.70 -0.18 0.02", "Ga 43 (5 O) 3.90 0.07 0.01", "Zn 63 (5 O) 3.90 -0.61 0.09", "In 31 (6 O) 3.97 -0.20 0.03"]}, "initial-state_shifts_in_r²SCAN_of_the_cell's_95_O": {"mean_change_from_the_perfect_film_of_the_18_within_4_Å_eV": 0.02, "greatest_eV": {"here": 1.02, "at_the_same_sites_in_the_perfect_film": 1.11}, "number_over_+0.8_eV": {"here": 3, "at_the_same_sites_in_the_perfect_film": 3}}, "rough_addition_to_the_shifts_beside_the_defect_if_it_were_alone,_with_no_background_or_free_carriers,_as_a_point_charge_in_the_film's_calculated_static_permittivity_eV": -0.19, "mean_seconds_for_one_hole_on_16_vCPUs,_with_the_last_two_starting_from_r²SCAN's_orbitals": {"the start in PBEsol": 188, "r²SCAN": 296, "LAK": 430, "HSE06": 2092}, "run_times": ["r²SCAN ground state, with core levels and field gradients, in VASP, 2 runs (168 atoms): 785 to 1,009 s each on 16 vCPUs (AMD EPYC, Intel Xeon).", "single points with a core hole in r²SCAN, then LAK, then HSE06, in VASP, 3 runs (168 atoms): 2,483 to 3,563 s each on 16 vCPUs (AMD EPYC, Intel Xeon).", "LAK ground state, with core levels and field gradients, in VASP (168 atoms): 654 s on 16 vCPUs (Intel Xeon).", "HSE06 ground state, with core levels and field gradients, in VASP (168 atoms): 4,085 s on 16 vCPUs (Intel Xeon)."]}